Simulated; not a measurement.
{"formula": "ZnGeSb2", "space_group": "I-42d", "property": "quasiparticle band gap", "method": {"name": "G₀W₀ from HSE06, without phonons or spin–orbit coupling, but for the values that name the coupling", "program": "dft", "known_error": "In our tests on six crystals whose gaps in r²SCAN are too narrow to start from, G₀W₀ from HSE06 without spin–orbit coupling was 0.1 to 0.5 eV wider than the measured gap."}, "notes": ["For the gap with spin–orbit coupling, each band edge is moved as the coupling moves it in r²SCAN.", "The DFT code gives the quasiparticle levels, and our own scripts extrapolate them in plane waves and k-points and interpolate them onto a denser mesh of k-points."], "values": {"band_gap_eV": 0.67, "gap_type": "direct", "valence_top_at": "Γ", "conduction_bottom_at": "Γ", "least_direct_gap_eV": 0.67, "numerical_error_eV": 0.06, "quasiparticle_weight_at_valence_top": 0.77, "quasiparticle_weight_at_conduction_bottom": 0.77, "gap_between_the_same_states_in_HSE06_eV": 0.61, "gap_between_the_same_states_with_bare_exchange_eV": 4.9, "band_gap_with_spin_orbit_eV": 0.49, "least_direct_gap_with_spin_orbit_eV": 0.49}, "structure": {"cell": {"a": 6.089, "c": 12.104}, "sites": [["Zn", "4a", 0, 0, 0], ["Ge", "4b", 0, 0, 0.5], ["Sb", "8d", 0.2455, 0.25, 0.125]], "relaxed_in": "r²SCAN+rVV10", "starting_structure": "a calculated one, made by putting other elements into a structure from the Materials Project or the Crystallography Open Database and relaxing it with the learned potential PET-OMat"}, "ground_state": {"method": "r²SCAN+rVV10", "program": "dft", "energy_above_hull_meV_per_atom": 15, "band_gap_eV": 0.23, "band_gap_with_spin_orbit_eV": 0.0, "magnetic_order": "none"}, "notes_on_the_results": {"notes": ["On 75 k-points, with the screening and the empty bands cut off at 100 eV, G₀W₀'s gap is an unconverged 0.83 eV. Extrapolating the mesh, from 32 and 75 points, changes that by +0.03 eV. Extrapolating the basis, by runs with harder PAW files and cutoffs of up to 260 eV on a coarser mesh, and by a remainder that is fitted to higher cutoffs in small cells, changes it by −0.18 eV. The numerical error is about ±0.06 eV, mostly from the basis.", "With the coupling, r²SCAN's least direct gap is 0.05 eV. Its bands are taken not to be inverted, since the states on the gap's two sides don't exchange their weights on the elements."]}, "run_times": {"this_property": ["G₀W₀@HSE06 quasiparticle energies with their ground state, 5 runs (8 atoms): from 22 s (4 k-points, 624 bands, 105 eV screening cutoff) to 91 s (4 k-points, 2,212 bands, 260 eV screening cutoff) on 16 vCPUs (AMD EPYC), summing to 4.3 min.", "G₀W₀@HSE06 quasiparticle energies with their ground state (8 atoms, 4 k-points, 565 bands, 100 eV screening cutoff): 17 s on 4 vCPUs (AMD EPYC).", "r²SCAN+rVV10 single point with band energies, 2 runs (8 atoms, 5×5×5 k-mesh): 9 s (bands at 11 k-points) and 10 s (bands at 1 k-point) on 4 vCPUs (AMD EPYC).", "r²SCAN single point, 2 runs (8 atoms): 6 s (75 k-points) and 12 s (200 k-points) on 4 vCPUs.", "r²SCAN single point with band energies, 3 runs (8 atoms, 5×5×5 k-mesh): from 10 s (bands at 13 k-points) to 24 s (bands at 70 k-points) on 4 vCPUs (AMD EPYC), summing to 45 s.", "r²SCAN+SOC single point with band energies (8 atoms, 75 k-points, with a search for the band edges over many further k-points): 26 s on 16 vCPUs (AMD EPYC).", "r²SCAN+SOC single point with band energies (8 atoms, 75 k-points, bands at 8 k-points): 26 s on 4 vCPUs (AMD EPYC).", "r²SCAN single point with band energies, 2 runs (8 atoms): 7 s (5×5×5 k-mesh, bands at 1 k-point) and 9 s (75 k-points, bands at 8 k-points) on 4 vCPUs (AMD EPYC).", "Together these used 86 vCPU-minutes."]}}